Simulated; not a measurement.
{"formula": "Pt2PdAl", "space_group": "P4/mbm", "property": "orbital make-up of the electronic states", "method": {"name": "r²SCAN, with Löwdin's projections of the states", "program": "our DFT code", "known_error": "In our tests on 61 crystals, our DFT code and VASP agreed within 0.05 eV on a centre and 1 point on a share nine times in ten, but another choice of orbitals often changes a share by 10 to 60% of itself, and typically moves a centre by 0.1 eV, or by 0.3 for an early metal's d and 0.7 for a metal's p."}, "notes": ["Our DFT code projects the states on free atoms' orbitals, made orthogonal by Löwdin's method, and our own script averages over energy, so counts and shares are approximate.", "A shell's centre is the mean energy of the middle 80% of its filled states, over all its element's atoms, and its marks are the means around their 10% and 90% points. Its count includes its share of the bonds, so a formally empty shell has one too.", "Energies are from the Fermi level, and states are counted down to −12 eV, or −17 for Al 3p. A shell may have gaps between its marks, so its centre is a mean and needn't be a level. Weight in a distant band can pull a mark far out, and the centre too.", "Densities of states are of both spins, and are converged to about 5%, except beside narrow peaks and in dips. Those at the Fermi level are averaged over about 0.1 eV, so beside a steep edge they take in its tail.", "The rest of the states lies in shells that aren't named, such as most elements' outer s, or in no orbital, as between the atoms. Most metals' empty p shells aren't projected on, so their neighbours' counts and shares take in part of that weight.", "These states are calculated without spin–orbit coupling, which would split Pt 5d."], "values": {"filled_shells": {"Pt 5d": {"electrons_per_atom": 9.0, "centre_eV": -3.47, "lower_mark_eV": -5.8, "upper_mark_eV": -1.0}, "Pd 4d": {"electrons_per_atom": 9.3, "centre_eV": -2.99, "lower_mark_eV": -5.4, "upper_mark_eV": -1.1}, "Al 3p": {"electrons_per_atom": 2.0, "centre_eV": -4.62, "lower_mark_eV": -7.3, "upper_mark_eV": -1.6}}, "states_at_the_fermi_level_per_eV_per_atom": 0.71, "mean_states_per_eV_per_atom_in_ranges_from_the_fermi_level": {"−1.5 to 0 eV": 0.84, "−0.3 to 0 eV": 0.76, "0 to 0.3 eV": 0.42, "0 to 1.5 eV": 0.3}, "shares_at_the_fermi_level_percent": {"Pt 5d": 76, "Pd 4d": 9, "Al 3p": 4, "the rest": 11}, "states_at_the_fermi_level_per_eV_per_atom_of_its_element": {"Pt 5d": 1.09, "Pd 4d": 0.26, "Al 3p": 0.11}}, "structure": {"cell": {"a": 5.37, "c": 4.104}, "sites": [["Pt", "4g", 0.1906, 0.6906, 0], ["Pd", "2b", 0, 0, 0.5], ["Al", "2c", 0, 0.5, 0.5]], "relaxed_in": "r²SCAN", "starting_structure": "a calculated one from the Alexandria database"}, "ground_state": {"method": "r²SCAN", "program": "our DFT code", "energy_above_hull_meV_per_atom": 20, "magnetic_order": "none"}, "notes_on_the_results": {"notes": ["Within 1.5 eV of the Fermi level the density of states, per eV and atom and averaged over about 0.1 eV, is highest (1.44) at −1.30 eV. Within 1.5 eV of the Fermi level it is lowest (0.20) at +1.05 eV.", "The remaining notes are on the crystal's structure and ground state.", "Another structure of this formula, one from Alexandria in space group Fmmm, lies 16 meV per atom below the crystal."]}, "run_times": {"this_property": ["Our DFT code, r²SCAN single point with density of states (8 atoms, 441 k-points, 2,304-point k-mesh for the density of states): 45 s on 4 vCPUs (AMD EPYC)."]}}